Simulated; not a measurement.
{"material": "amorphous SiO₂/largely crystalline HfO₂ with an oxide layer of 75% Ba and 25% Dy", "family": "dipole layers between amorphous silica and largely crystalline hafnia", "design": {"dopant": "Ba", "codopant": "Dy", "share": 25}, "added_cations_1e14_per_cm2": {"Ba": 5.44, "Dy": 1.81}, "method": "Learned potentials made this structure. NEP89 quenched the two films, and PET-MAD relaxed them, and then, with every mass set to 25 u, melted the middle of the stack at 5000 K, held it at 3200 K for 4.5 ps, cooled it to 1400 K in 9 ps and then to 100 K, and relaxed it. r²SCAN in our DFT code at 500 eV (PAW, Γ point, dipole correction) then relaxed it for up to 12 steps, towards 0.12 eV/Å. Atoms tagged 0 stayed where the potentials put them, and those tagged 2 moved as one body. The undoped stacks' and crystalline oxides' values were calculated beforehand in our DFT code, with the same PAW files. A threshold shift is the vacuum step of a blank, which is the same stack with a layer of HfO₂, less this stack's. The learned potential is poor for open 4f shells, so it melted Y in place of Dy, and only the DFT relaxation tells the two apart. There Dy is trivalent, with its 4f electrons held in the core, so their levels are left out of the gap.", "check_against_measurements": "This method missed its check: for six elements, differences between mean shifts were 0.32 V off, where 0.25 was allowed and predicting no change gives 0.44. That supports a large change's direction, and not its size. The other quantities are unchecked. No measured shift was compared for Ba. Measured with Dy alone, in other stacks: about −0.25 V from a 1 nm cap, of which an unknown share reached the interface (Van Elshocht et al., Journal of Vacuum Science and Technology B 27, 209, 2009).", "limits": "There is no silicon channel, gate metal or fixed charge, and the layer was put at the interface by hand. The potentials have no explicit long-range electrostatics. PET-MAD's energies favour large dipoles more than r²SCAN's do, so it probably exaggerates differences between layers. The slab's free faces can set its gap. The melt's height is fixed by an assumed volume for each oxide, which the added thickness mostly repeats.", "note": "This is one small glass. Its step scatters from glass to glass by 0.6 to 1.2 V, depending on the layer, so only the mean of many is a prediction. A state's shares are as our DFT code divides it among the atoms, and another division would give other shares.", "caution": "Some of these results are doubtful; see the notes after them.", "zero_of_the_shifts": "The blank only adds HfO₂ to HfO₂, which should shift nothing, yet its vacuum step lies 0.26 ± 0.05 V from that of the stack with no layer, for an unknown cause. So the zero of these shifts is unsure by about that much, and those from the blank were mostly more negative than the measured ones.", "threshold_shift_of_all_cells_V": {"mean": -1.202, "standard_error": 0.08, "cells": 128, "mean_from_the_stack_with_no_layer": -0.937}, "r2SCAN": {"vacuum_step_hafnia_less_silica_eV": 0.801, "slab_gap_eV": 3.078, "highest_filled_state_shares": {"Si": 0.0, "O": 0.93, "Hf": 0.05, "Dy": 0.01, "Ba": 0.01}, "lowest_empty_state_shares": {"Si": 0.26, "O": 0.69, "Hf": 0.0, "Dy": 0.0, "Ba": 0.04}, "threshold_shift_V": -2.327, "largest_force_left_eV_per_angstrom": 0.374, "dopants": {"Ba": {"effective_coordination_number": 4.9, "oxygen_bond_angstrom": 2.642, "share_of_its_oxygens_on_Si": 0.46, "share_of_its_oxygens_on_Hf": 0.65}, "Dy": {"effective_coordination_number": 5.56, "oxygen_bond_angstrom": 2.263, "share_of_its_oxygens_on_Si": 0.09, "share_of_its_oxygens_on_Hf": 1.0}}, "Si_O_Si_bridges": 42, "oxygens_on_one_Si": 12, "O_O_bonds": 0}, "structure_from_the_learned_potentials": {"cell_angstrom": [10.5, 10.5, 30.0], "elements": "Si Si O O Si O Si O Si Si O O O O O O Si O O Si O O Si O O O O O Si O O O O Si O O Si Si O O Si O Si Si O O Si Si O O O O O O Si O O O O O O O Si O O Si O Si Si O O Si O O O Hf Hf O Hf Hf O Hf Hf O O O O O O Hf O O O O O O O O O Hf Hf O O O Hf Hf O O O Hf O O O O Hf O Hf O O Hf Hf O Hf Hf Hf Hf O O O O O Hf O Hf O O O O O Hf O O O Hf Dy O Ba Dy Ba Ba O O Ba O O O O Ba Ba O O", "tags": "10101111000111100010000110110000000110011110001110101001110001100001000111221222111212212211122122212112111212222121112212112121112222112121112211111111111111111", "positions_angstrom": [[9.123, 3.657, 17.31], [3.743, 7.962, 6.402], [7.932, 9.482, 12.649], [6.683, 7.696, 8.297], [9.466, 9.158, 12.36], [1.232, 7.735, 9.802], [6.39, 9.704, 12.194], [2.694, 5.619, 9.425], [7.82, 4.75, 7.455], [2.595, 2.684, 7.731], [5.491, 1.182, 6.568], [8.201, 2.375, 17.717], [7.204, 4.295, 11.898], [0.533, 1.57, 11.073], [6.284, 9.896, 10.542], [7.615, 5.301, 8.973], [2.109, 6.927, 8.711], [10.08, 1.79, 8.567], [5.365, 8.632, 12.692], [6.416, 6.373, 9.181], [4.412, 10.348, 8.53], [3.906, 3.559, 8.05], [4.159, 0.345, 6.994], [0.959, 2.253, 13.627], [6.337, 6.602, 10.766], [9.396, 4.462, 7.291], [4.552, 2.877, 12.828], [4.269, 0.994, 10.939], [6.806, 7.455, 6.685], [1.114, 6.364, 7.579], [6.284, 1.548, 9.064], [2.072, 2.208, 9.167], [2.573, 7.153, 5.549], [4.028, 4.717, 9.171], [5.128, 5.672, 8.518], [9.921, 7.713, 12.923], [0.055, 8.826, 9.492], [6.64, 1.864, 7.499], [7.368, 5.939, 6.429], [2.547, 4.697, 12.937], [9.022, 6.648, 13.861], [8.992, 7.214, 15.322], [10.497, 1.416, 12.656], [9.496, 8.738, 6.757], [3.752, 9.564, 6.102], [1.523, 3.654, 7.058], [4.518, 1.274, 12.552], [0.812, 1.255, 9.537], [4.26, 4.184, 10.672], [0.493, 5.216, 5.362], [9.777, 3.355, 15.844], [6.892, 3.44, 7.222], [7.534, 6.505, 13.179], [9.544, 8.254, 8.318], [1.056, 6.641, 5.987], [9.634, 9.106, 10.749], [0.921, 10.18, 9.182], [10.463, 10.296, 12.965], [3.296, 7.754, 7.966], [2.926, 1.389, 6.84], [8.011, 1.134, 7.102], [9.057, 2.089, 12.578], [3.961, 4.299, 12.304], [10.473, 7.84, 5.804], [5.292, 7.533, 6.069], [9.605, 1.288, 7.073], [10.063, 10.273, 6.692], [5.304, 0.436, 9.786], [0.107, 3.94, 6.354], [7.954, 8.522, 6.215], [10.096, 2.412, 5.965], [6.551, 5.721, 12.154], [3.01, 0.763, 19.436], [8.481, 2.034, 20.542], [1.841, 4.035, 22.821], [8.561, 0.533, 24.203], [6.92, 2.521, 19.316], [4.559, 7.539, 22.628], [3.314, 0.536, 24.213], [5.975, 2.285, 23.103], [9.87, 5.227, 13.621], [1.933, 9.405, 19.235], [0.712, 4.043, 14.577], [9.812, 4.038, 22.617], [0.417, 0.358, 18.834], [9.81, 0.536, 22.621], [4.61, 2.289, 24.579], [8.601, 9.539, 20.131], [4.56, 0.539, 22.625], [0.728, 5.786, 23.103], [5.257, 2.314, 15.601], [5.023, 9.823, 16.213], [7.893, 4.384, 19.957], [9.809, 7.537, 22.618], [1.84, 7.538, 22.823], [5.607, 6.812, 17.627], [9.858, 2.288, 24.577], [7.418, 9.286, 24.627], [7.418, 5.781, 24.632], [4.103, 8.272, 17.1], [5.975, 9.286, 23.105], [8.126, 4.933, 17.252], [5.591, 4.027, 18.754], [2.167, 2.286, 24.638], [9.596, 7.799, 20.433], [9.837, 0.518, 20.51], [3.175, 5.872, 20.856], [2.168, 9.286, 24.637], [3.149, 9.149, 20.867], [3.312, 7.536, 24.215], [7.09, 0.535, 22.811], [4.56, 4.043, 22.627], [1.84, 0.536, 22.825], [5.814, 9.149, 21.103], [0.727, 2.285, 23.106], [5.453, 2.386, 20.926], [6.927, 5.733, 18.678], [5.724, 5.885, 20.693], [9.859, 9.282, 24.577], [8.564, 7.532, 24.204], [9.66, 3.834, 20.555], [7.417, 2.283, 24.626], [4.72, 0.214, 20.344], [4.398, 7.65, 20.445], [0.726, 9.285, 23.106], [3.968, 0.927, 15.643], [7.09, 4.036, 22.813], [3.014, 7.377, 18.763], [3.344, 7.212, 15.607], [2.614, 2.082, 16.522], [7.087, 7.534, 22.819], [3.312, 4.035, 24.214], [9.859, 5.783, 24.574], [8.563, 4.033, 24.202], [0.091, 5.718, 20.855], [6.084, 0.808, 18.959], [4.61, 5.786, 24.589], [0.523, 9.328, 21.015], [2.167, 5.786, 24.634], [4.401, 4.269, 20.471], [1.533, 5.023, 16.001], [8.145, 7.144, 19.269], [4.612, 9.288, 24.583], [5.973, 5.783, 23.11], [1.684, 5.774, 19.322], [10.336, 3.832, 18.502], [7.319, 2.84, 14.233], [1.7, 2.16, 18.437], [4.071, 4.544, 16.438], [0.738, 7.563, 16.301], [6.054, 0.729, 12.802], [4.822, 9.073, 18.928], [3.257, 7.666, 13.194], [0.45, 7.759, 18.954], [2.394, 9.442, 17.254], [3.559, 0.586, 13.645], [0.549, 2.336, 20.919], [7.257, 9.354, 17.878], [9.374, 3.988, 10.906], [5.039, 5.489, 12.805], [2.885, 3.913, 19.135]]}, "structure_after_r2SCAN": {"cell_angstrom": [10.5, 10.5, 30.0], "elements": "Si Si O O Si O Si O Si Si O O O O O O Si O O Si O O Si O O O O O Si O O O O Si O O Si Si O O Si O Si Si O O Si Si O O O O O O Si O O O O O O O Si O O Si O Si Si O O Si O O O Hf Hf O Hf Hf O Hf Hf O O O O O O Hf O O O O O O O O O Hf Hf O O O Hf Hf O O O Hf O O O O Hf O Hf O O Hf Hf O Hf Hf Hf Hf O O O O O Hf O Hf O O O O O Hf O O O Hf Dy O Ba Dy Ba Ba O O Ba O O O O Ba Ba O O", "tags": "10101111000111100010000110110000000110011110001110101001110001100001000111221222111212212211122122212112111212222121112212112121112222112121112211111111111111111", "positions_angstrom": [[9.085, 3.569, 16.82], [3.743, 7.962, 6.402], [7.944, 9.513, 12.637], [6.683, 7.696, 8.297], [9.474, 9.185, 12.353], [1.233, 7.738, 9.798], [6.4, 9.668, 12.159], [2.694, 5.626, 9.427], [7.82, 4.75, 7.455], [2.595, 2.684, 7.731], [5.491, 1.182, 6.568], [8.135, 2.272, 17.098], [7.167, 4.21, 11.819], [0.51, 1.453, 11.022], [6.308, 9.888, 10.504], [7.615, 5.301, 8.973], [2.109, 6.927, 8.711], [10.08, 1.79, 8.567], [5.434, 8.527, 12.583], [6.416, 6.373, 9.181], [4.412, 10.348, 8.53], [3.906, 3.559, 8.05], [4.159, 0.345, 6.994], [0.98, 2.361, 13.371], [6.288, 6.564, 10.757], [9.396, 4.462, 7.291], [4.505, 2.816, 12.814], [4.258, 0.998, 10.873], [6.806, 7.455, 6.685], [1.114, 6.364, 7.579], [6.284, 1.548, 9.064], [2.072, 2.208, 9.167], [2.573, 7.153, 5.549], [4.028, 4.717, 9.171], [5.128, 5.672, 8.518], [9.943, 7.732, 12.871], [0.065, 8.845, 9.479], [6.64, 1.864, 7.499], [7.368, 5.939, 6.429], [2.578, 4.671, 12.972], [9.034, 6.657, 13.82], [8.856, 7.363, 15.217], [10.483, 1.404, 12.604], [9.496, 8.738, 6.757], [3.752, 9.564, 6.102], [1.523, 3.654, 7.058], [4.468, 1.222, 12.497], [0.818, 1.23, 9.503], [4.233, 4.171, 10.666], [0.493, 5.216, 5.362], [9.84, 3.242, 15.426], [6.892, 3.44, 7.222], [7.612, 6.433, 13.047], [9.544, 8.254, 8.318], [1.056, 6.641, 5.987], [9.667, 9.161, 10.737], [0.951, 10.163, 9.095], [10.478, 10.295, 13.001], [3.296, 7.754, 7.966], [2.926, 1.389, 6.84], [8.011, 1.134, 7.102], [9.008, 1.993, 12.491], [3.975, 4.257, 12.303], [10.473, 7.84, 5.804], [5.292, 7.533, 6.069], [9.605, 1.288, 7.073], [10.063, 10.273, 6.692], [5.32, 0.428, 9.774], [0.107, 3.94, 6.354], [7.954, 8.522, 6.215], [10.096, 2.412, 5.965], [6.557, 5.643, 12.118], [3.044, 0.722, 18.779], [8.465, 1.947, 19.925], [1.834, 3.958, 22.201], [8.554, 0.456, 23.583], [6.876, 2.413, 18.741], [4.552, 7.462, 22.007], [3.307, 0.459, 23.592], [5.968, 2.208, 22.482], [10.021, 5.33, 13.633], [1.964, 9.378, 18.654], [0.918, 4.072, 14.524], [9.805, 3.961, 21.996], [0.401, 0.271, 18.212], [9.804, 0.46, 22.0], [4.603, 2.212, 23.959], [8.61, 9.443, 19.509], [4.553, 0.462, 22.004], [0.721, 5.709, 22.482], [5.142, 2.042, 15.506], [5.097, 9.654, 15.624], [7.866, 4.284, 19.352], [9.802, 7.46, 21.997], [1.833, 7.461, 22.202], [5.562, 6.672, 17.023], [9.851, 2.211, 23.957], [7.411, 9.21, 24.006], [7.411, 5.704, 24.011], [4.177, 8.159, 16.512], [5.968, 9.209, 22.484], [8.058, 4.812, 16.658], [5.56, 3.949, 18.183], [2.161, 2.209, 24.018], [9.619, 7.712, 19.805], [9.812, 0.428, 19.9], [3.156, 5.844, 20.105], [2.162, 9.209, 24.017], [3.148, 9.12, 20.268], [3.306, 7.459, 23.594], [7.083, 0.458, 22.191], [4.553, 3.966, 22.007], [1.833, 0.459, 22.204], [5.8, 9.063, 20.49], [0.72, 2.208, 22.486], [5.428, 2.288, 20.308], [6.904, 5.655, 18.141], [5.715, 5.825, 20.084], [9.852, 9.205, 23.957], [8.557, 7.455, 23.583], [9.634, 3.765, 19.979], [7.41, 2.206, 24.006], [4.744, 0.14, 19.746], [4.368, 7.579, 19.847], [0.72, 9.208, 22.485], [3.755, 0.708, 15.463], [7.083, 3.959, 22.192], [2.9, 7.445, 18.094], [3.196, 7.234, 15.054], [2.387, 2.214, 15.906], [7.08, 7.457, 22.199], [3.306, 3.958, 23.593], [9.852, 5.706, 23.954], [8.556, 3.956, 23.582], [0.092, 5.652, 20.175], [6.157, 0.656, 18.391], [4.603, 5.71, 23.968], [0.547, 9.258, 20.382], [2.16, 5.709, 24.013], [4.348, 4.218, 19.87], [1.497, 5.099, 16.084], [8.134, 7.05, 18.684], [4.605, 9.211, 23.963], [5.966, 5.706, 22.49], [1.612, 5.708, 18.496], [10.277, 3.731, 17.981], [7.278, 2.599, 14.268], [1.609, 2.13, 17.916], [4.124, 4.369, 15.994], [0.777, 7.872, 15.739], [5.992, 0.67, 12.754], [4.823, 8.977, 18.324], [3.246, 7.677, 12.734], [0.4, 7.749, 18.282], [2.571, 9.668, 16.591], [3.43, 0.449, 13.439], [0.537, 2.253, 20.287], [7.336, 9.216, 17.201], [9.461, 4.061, 11.104], [5.062, 5.422, 12.802], [2.862, 3.819, 18.551]]}, "notes_on_the_results": {"known_limit": "Where our DFT code holds a lanthanide's 4f shell in the core, it uses pslibrary's PAW files with an added f projector. That projector was set by agreement with VASP, so a repeat in VASP isn't wholly independent. "}, "run_times": ["melt and quench of 2 cells with the learned potential PET-MAD, 64 runs (161 atoms): 2,192 to 5,043 s each on 4 vCPUs (AMD EPYC, Intel Xeon).", "r²SCAN relaxation in our DFT code, 128 runs (161 atoms): 113 to 1,314 s each on 16 vCPUs (AMD EPYC, Intel Xeon).", "HSE06 single point in our DFT code, 4 runs (161 atoms): 537 to 1,134 s each on 16 vCPUs (AMD EPYC, Intel Xeon)."]}